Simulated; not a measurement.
{"formula": "BaGaSbO5", "space_group": "C2/c", "property": "band gap", "method": {"name": "HSE06, without phonons or spin–orbit coupling, but for the values that name the coupling", "program": "dft", "known_error": "In our tests on 31 oxides and halides of Zn, Cd, Ga, In, Ge, Sn or Sb, HSE06's gap was nearly always narrower than the measured one, by 0.55 eV on average."}, "notes": ["HSE06's band edges were sought on its k-mesh, at points where the ground state's bands lie at or near their edges, and where its own levels pointed to a narrower gap. So a place that symmetry doesn't fix is usually taken from those bands, and is only rough.", "The change that spin–orbit coupling makes to the gap is from HSE06 made self-consistent with it.", "Coordinates of k are in the reciprocal axes of the conventional cell."], "structure": {"cell": {"a": 7.058, "b": 9.5, "c": 7.449, "beta": 113.94}, "sites": [["Ba", "4e", 0, 0.3373, 0.25], ["Ga", "4e", 0, 0.6938, 0.25], ["Sb", "4a", 0, 0, 0], ["O", "4e", 0, 0.0626, 0.25], ["O", "8f", 0.0929, 0.1941, 0.5986], ["O", "8f", 0.2048, 0.4294, 0.9131]], "relaxed_in": "r²SCAN", "starting_structure": "a calculated one from the Alexandria database"}, "values": {"band_gap_eV": 3.72, "gap_type": "indirect", "valence_top_at": "near k = (0.33, 0, −0.12)", "conduction_bottom_at": "Γ", "least_direct_gap_eV": 3.76, "least_direct_gap_at": "Γ", "band_gap_with_spin_orbit_eV": 3.73, "least_direct_gap_with_spin_orbit_eV": 3.76}, "ground_state": {"method": "r²SCAN", "program": "dft", "energy_above_hull_meV_per_atom": 37, "band_gap_eV": 2.68, "band_gap_with_spin_orbit_eV": 2.68, "magnetic_order": "none"}, "notes_on_the_results": {"notes": ["At their nearest, the two edges' k-points lie 0.30 Å⁻¹ apart."]}, "run_times": {"this_property": ["HSE06 single point with band energies, 2 runs (16 atoms): 21 s (3×3×3 k-mesh, bands at 1 k-point) and 36 s (45 k-points, bands at 6 k-points) on 16 vCPUs (AMD EPYC).", "HSE06+SOC single point with band energies (16 atoms, 3×3×3 k-mesh, bands at 1 k-point): 3.0 min on 16 vCPUs (AMD EPYC).", "Together these used 63 vCPU-minutes."]}}